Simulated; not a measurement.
{"formula": "Cr2(PO4)I", "space_group": "P2_1/c", "property": "electric field gradients and quadrupole couplings", "method": {"name": "r²SCAN+U (U = 1 eV on Cr)", "program": "dft", "known_error": "In our tests on 74 crystals, none a known magnet or with a U, 83 quadrupole couplings lay typically 10% from the measured ones, but small ones can be far off, and in four salts with nearly degenerate d orbitals Fe's Mössbauer splittings were mostly 1.6 to 3 times too large."}, "notes": ["The gradients are for atoms at rest. Vzz is the tensor's principal value of largest size. A coupling is the size of eQVzz/h, for the isotope's tabulated quadrupole moment Q (Stone, IAEA, INDC(NDS)-0833, 2021). A site's number counts its element's sites in the structure's order.", "Spin–orbit coupling is left out, which can move the gradients at and beside I. In our tests it moved some heavy elements' by next to nothing, and Bi's in Bi₂Se₃ by over half.", "The gradients are those of the magnetic state, whose order, uneven filling of the orbitals or slight distortion can give a site a gradient or an asymmetry that the structure's symmetry forbids. Where it makes a site's atoms differ, the largest is given. An NQR line leaves out the hyperfine field of that order, which would split it.", "The remaining notes are on the crystal's structure and ground state.", "In our tests on oxides, the gap in r²SCAN with a U missed measured ones by 0.5 eV on average, and was about as often too wide as too narrow.", "r²SCAN+U can choose the wrong magnetic order, or give one to a crystal that really has none."], "caution": "Some of these results are doubtful; see the notes after them.", "structure": {"cell": {"a": 6.418, "b": 6.333, "c": 12.581, "beta": 104.83}, "sites": [["Cr", "4e", 0.0399, 0.1494, 0.1014], ["Cr", "4e", 0.4094, 0.5088, 0.1063], ["P", "4e", 0.0737, 0.1306, 0.3771], ["O", "4e", 0.0347, 0.1647, 0.9375], ["O", "4e", 0.055, 0.1713, 0.2587], ["O", "4e", 0.0977, 0.0332, 0.6077], ["O", "4e", 0.3001, 0.0376, 0.4362], ["I", "4e", 0.5026, 0.0289, 0.1599]], "relaxed_in": "r²SCAN+U (U = 1 eV on Cr)", "starting_structure": "a calculated one from the Materials Project"}, "values": {"sites": {"Cr1": {"Vzz_1e21_V_per_m2": 2.17, "asymmetry": 0.87, "isotope": "53Cr", "quadrupole_coupling_size_MHz": 7.87, "highest_NQR_line_MHz": 4.4}, "Cr2": {"Vzz_1e21_V_per_m2": -3.49, "asymmetry": 0.28, "isotope": "53Cr", "quadrupole_coupling_size_MHz": 12.7, "highest_NQR_line_MHz": 6.41}, "P": {"Vzz_1e21_V_per_m2": -2.49, "asymmetry": 0.09}, "O1": {"Vzz_1e21_V_per_m2": 9.78, "asymmetry": 0.55, "isotope": "17O", "quadrupole_coupling_size_MHz": 6.05, "highest_NQR_line_MHz": 1.72}, "O2": {"Vzz_1e21_V_per_m2": 10.1, "asymmetry": 0.11, "isotope": "17O", "quadrupole_coupling_size_MHz": 6.27, "highest_NQR_line_MHz": 1.88}, "O3": {"Vzz_1e21_V_per_m2": 9.76, "asymmetry": 0.94, "isotope": "17O", "quadrupole_coupling_size_MHz": 6.04, "highest_NQR_line_MHz": 1.62}, "O4": {"Vzz_1e21_V_per_m2": 9.52, "asymmetry": 0.58, "isotope": "17O", "quadrupole_coupling_size_MHz": 5.89, "highest_NQR_line_MHz": 1.67}, "I": {"Vzz_1e21_V_per_m2": 15.7, "asymmetry": 0.84, "Vzz_axis": "towards a neighbouring Cr", "isotope": "127I", "quadrupole_coupling_size_MHz": 261, "highest_NQR_line_MHz": 70.8}}}, "ground_state": {"method": "r²SCAN+U", "program": "dft", "energy_above_hull_meV_per_atom": 24, "magnetic_order": "antiferromagnetic"}, "notes_on_the_results": {"notes": ["By Löwdin's projections, I's p orbital along the axis of Vzz holds 1.75 electrons, and the two across it 1.86 each on average. These counts move charge from anions to cations, so they compare only between sites with like neighbours, and to about 0.03 electron. In our tests an imbalance of under 0.2 electron followed the gradient poorly.", "Where the asymmetry is near 1, Vzz's sign and axis say little.", "The remaining notes are on the crystal's structure and ground state.", "The electrons with a U may settle in several states, and this is the lowest that a search found in this cell."]}, "run_times": {"this_property": ["r²SCAN+U single point with electric field gradients (64 atoms, 48 k-points, spin-polarised): 6.5 min on 16 vCPUs (Intel Xeon).", "r²SCAN+U single point (64 atoms, 48 k-points, spin-polarised): 9.7 min on 16 vCPUs (AMD EPYC).", "Together these used 4.3 vCPU-hours."]}}